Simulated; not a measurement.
{"material": "amorphous SiO₂/largely crystalline HfO₂ with an oxide layer of 75% Gd and 25% Li", "family": "dipole layers between amorphous silica and largely crystalline hafnia", "design": {"dopant": "Gd", "codopant": "Li", "share": 25}, "added_cations_1e14_per_cm2": {"Gd": 5.44, "Li": 1.81}, "method": "Learned potentials made this structure. NEP89 quenched the two films, and PET-MAD relaxed them, and then, with every mass set to 25 u, melted the middle of the stack at 5000 K, held it at 3200 K for 4.5 ps, cooled it to 1400 K in 9 ps and then to 100 K, and relaxed it. r²SCAN in VASP at 420 eV (PAW, Γ point, dipole correction) then relaxed it for up to 12 steps, towards 0.12 eV/Å. Atoms tagged 0 stayed where the potentials put them, and those tagged 2 moved as one body. A threshold shift is the vacuum step of a blank, which is the same stack with a layer of HfO₂, less this stack's. The learned potential is poor for open 4f shells, so it melted Y in place of Gd, and only the DFT relaxation tells the two apart. There Gd is trivalent, with its 4f electrons held in the core, so their levels are left out of the gap. Our DFT code has no PAW file of Eu, Gd or Yb with 4f in the core, so VASP calculated these cells. The undoped ones are our DFT code's.", "check_against_measurements": "This method missed its check: for six elements, differences between mean shifts were 0.32 V off, where 0.25 was allowed and predicting no change gives 0.44. That supports a large change's direction, and not its size. The other quantities are unchecked. Measured with Gd alone, in other stacks: about −0.35 V from a cap of unknown dose, though +0.11 V without the gate's silicon overlayer (Caraveo-Frescas et al., Applied Physics Letters, 2012). No measured shift was compared for Li.", "limits": "There is no silicon channel, gate metal or fixed charge, and the layer was put at the interface by hand. The potentials have no explicit long-range electrostatics. PET-MAD's energies favour large dipoles more than r²SCAN's do, so it probably exaggerates differences between layers. The slab's free faces can set its gap. The melt's height is fixed by an assumed volume for each oxide, which the added thickness mostly repeats.", "note": "This is one small glass. Its step scatters from glass to glass by 0.6 to 1.2 V, depending on the layer, so only the mean of many is a prediction. A state's shares are of its weight inside VASP's PAW spheres, and another division would give other shares.", "zero_of_the_shifts": "The blank only adds HfO₂ to HfO₂, which should shift nothing, yet its vacuum step lies 0.26 ± 0.05 V from that of the stack with no layer, for an unknown cause. So the zero of these shifts is unsure by about that much, and those from the blank were mostly more negative than the measured ones.", "threshold_shift_of_all_cells_V": {"mean": -0.629, "standard_error": 0.085, "cells": 126, "mean_from_the_stack_with_no_layer": -0.366}, "r2SCAN": {"vacuum_step_hafnia_less_silica_eV": -0.924, "slab_gap_eV": 3.979, "highest_filled_state_shares": {"O": 0.91, "Si": 0.0, "Hf": 0.05, "Gd": 0.02, "Li": 0.01}, "lowest_empty_state_shares": {"O": 0.13, "Si": 0.0, "Hf": 0.86, "Gd": 0.01, "Li": 0.0}, "threshold_shift_V": -0.051, "largest_force_left_eV_per_angstrom": 0.174, "dopants": {"Gd": {"effective_coordination_number": 5.62, "oxygen_bond_angstrom": 2.305, "share_of_its_oxygens_on_Si": 0.61, "share_of_its_oxygens_on_Hf": 0.64}, "Li": {"effective_coordination_number": 2.97, "oxygen_bond_angstrom": 1.901, "share_of_its_oxygens_on_Si": 0.17, "share_of_its_oxygens_on_Hf": 1.0}}, "Si_O_Si_bridges": 39, "oxygens_on_one_Si": 18, "O_O_bonds": 0}, "structure_from_the_learned_potentials": {"cell_angstrom": [10.5, 10.5, 29.0], "elements": "O O O O O O Si O Si Si Si O O O O O Si Si Si O O O O O O Si Si Si O O O Si O O O O Si O O O O Si O O O O Si Si O O Si Si O O Si O O O O O Si Si Si Si O O O Si O O O Si O O Hf O O Hf O Hf O O O Hf O Hf O O O O Hf O Hf Hf Hf Hf O O O O O O Hf O O O Hf O Hf O O O O Hf O O Hf Hf O O O Hf O O Hf O Hf O O O Hf Hf O O O Hf Hf O O O O Hf O O O O O O Gd Li O Gd O O O Gd Gd Li O Gd Gd O", "tags": "101110011011010001010010011000100001011110010000100011110011111001010101211122122221221112212111211211222111121122221212211221122111221221112221111111111111111111", "positions_angstrom": [[7.961, 2.798, 9.907], [5.072, 6.774, 6.681], [4.615, 6.912, 10.173], [2.98, 7.248, 12.562], [1.104, 2.625, 14.336], [7.881, 7.636, 6.344], [1.552, 8.604, 6.686], [6.386, 2.114, 16.035], [3.237, 5.941, 9.884], [4.148, 9.952, 6.519], [7.284, 9.788, 11.317], [4.389, 9.675, 12.929], [2.979, 3.093, 6.588], [1.963, 5.008, 13.624], [3.766, 5.393, 8.411], [9.77, 1.144, 8.776], [4.413, 2.364, 6.82], [7.959, 2.555, 15.913], [8.202, 1.289, 9.18], [3.185, 4.964, 11.179], [1.189, 4.68, 8.17], [5.832, 3.13, 6.512], [4.348, 1.714, 13.003], [2.469, 7.542, 7.551], [9.342, 5.638, 5.623], [0.026, 7.607, 15.258], [4.606, 0.49, 11.933], [9.357, 4.074, 6.07], [6.7, 7.83, 8.536], [0.802, 9.751, 7.55], [10.309, 8.256, 13.784], [0.252, 5.694, 9.031], [4.373, 0.968, 5.972], [9.897, 6.681, 8.031], [2.63, 5.498, 6.088], [7.057, 5.616, 10.03], [3.447, 0.871, 8.973], [7.464, 6.042, 13.833], [0.701, 9.836, 10.149], [7.708, 3.612, 14.592], [6.656, 8.212, 11.104], [7.42, 2.819, 6.792], [1.883, 1.278, 8.79], [1.576, 6.433, 9.864], [0.444, 3.66, 5.982], [4.423, 2.023, 8.408], [1.805, 4.212, 6.713], [0.62, 0.262, 8.789], [8.189, 9.747, 12.622], [3.784, 10.035, 8.112], [9.432, 7.019, 6.491], [6.34, 7.835, 6.958], [5.9, 7.035, 17.745], [9.667, 4.97, 10.007], [6.257, 7.076, 9.926], [9.933, 8.819, 16.211], [8.34, 2.939, 5.384], [7.462, 1.465, 7.725], [1.865, 10.474, 13.033], [3.74, 0.567, 10.559], [3.107, 5.627, 12.69], [8.164, 4.379, 10.384], [2.905, 7.443, 16.473], [3.541, 6.37, 7.136], [8.438, 3.956, 7.468], [7.898, 10.395, 9.933], [2.795, 9.296, 5.814], [8.341, 4.727, 13.501], [5.598, 9.187, 6.394], [4.569, 5.374, 13.385], [0.24, 7.899, 5.947], [0.816, 4.195, 14.438], [7.66, 3.172, 21.598], [1.614, 0.488, 15.54], [2.292, 6.586, 19.527], [3.333, 8.343, 19.965], [7.659, 10.173, 21.599], [3.821, 1.418, 22.095], [3.657, 2.358, 15.507], [1.155, 6.667, 23.19], [7.703, 1.42, 23.556], [10.187, 6.669, 21.797], [10.186, 3.169, 21.799], [7.746, 3.23, 19.431], [2.45, 4.918, 23.567], [1.156, 3.167, 23.191], [1.602, 7.353, 15.574], [8.142, 9.879, 17.952], [8.722, 1.464, 19.92], [7.703, 4.919, 23.554], [6.41, 3.166, 23.185], [8.581, 6.823, 17.943], [9.073, 4.918, 22.083], [2.727, 10.132, 19.184], [4.904, 5.153, 17.99], [7.064, 10.38, 19.492], [0.009, 1.418, 23.611], [0.989, 2.598, 18.274], [5.254, 10.223, 18.32], [5.263, 1.417, 23.616], [6.444, 4.907, 19.244], [4.759, 10.446, 15.725], [1.156, 10.166, 23.191], [0.009, 4.919, 23.613], [2.409, 6.671, 21.609], [1.235, 4.859, 19.507], [2.501, 3.239, 19.474], [8.958, 4.811, 19.862], [1.79, 2.244, 16.39], [10.186, 10.167, 21.8], [8.858, 1.324, 15.407], [2.959, 0.957, 17.636], [4.934, 10.167, 21.804], [6.41, 6.666, 23.184], [2.45, 1.421, 23.568], [5.262, 8.416, 23.616], [3.276, 0.485, 14.383], [9.073, 1.418, 22.083], [0.767, 10.02, 18.904], [2.408, 3.172, 21.608], [7.66, 6.671, 21.598], [7.34, 6.895, 19.531], [3.377, 1.416, 20.043], [2.451, 8.42, 23.565], [3.822, 8.417, 22.094], [8.96, 8.287, 20.029], [5.295, 8.846, 16.833], [5.263, 4.917, 23.616], [7.702, 8.419, 23.553], [8.44, 3.393, 17.278], [9.847, 8.691, 18.291], [4.872, 1.524, 17.345], [0.008, 8.416, 23.613], [4.934, 3.167, 21.804], [6.145, 0.423, 11.523], [6.41, 10.166, 23.185], [9.074, 8.417, 22.083], [9.684, 6.307, 15.709], [6.292, 1.878, 18.895], [6.379, 8.538, 19.894], [4.934, 6.666, 21.802], [3.821, 4.917, 22.095], [2.408, 10.174, 21.609], [4.201, 7.554, 15.466], [5.684, 4.832, 16.193], [6.755, 8.414, 15.356], [8.031, 4.224, 11.997], [9.934, 4.639, 13.707], [1.233, 8.834, 11.992], [0.569, 0.959, 14.014], [3.718, 5.036, 19.901], [8.488, 9.746, 14.771], [0.744, 7.179, 18.405], [3.201, 8.759, 17.376], [3.912, 3.344, 17.956], [5.158, 7.614, 13.453], [5.249, 3.504, 14.48], [10.349, 1.212, 18.96], [3.133, 6.207, 17.546], [7.429, 6.356, 16.063], [10.246, 5.134, 17.892], [0.968, 4.297, 16.081]]}, "structure_after_r2SCAN": {"cell_angstrom": [10.5, 10.5, 29.0], "elements": "O O O O O O Si O Si Si Si O O O O O Si Si Si O O O O O O Si Si Si O O O Si O O O O Si O O O O Si O O O O Si Si O O Si Si O O Si O O O O O Si Si Si Si O O O Si O O O Si O O Hf O O Hf O Hf O O O Hf O Hf O O O O Hf O Hf Hf Hf Hf O O O O O O Hf O O O Hf O Hf O O O O Hf O O Hf Hf O O O Hf O O Hf O Hf O O O Hf Hf O O O Hf Hf O O O O Hf O O O O O O Gd Li O Gd O O O Gd Gd Li O Gd Gd O", "tags": "101110011011010001010010011000100001011110010000100011110011111001010101211122122221221112212111211211222111121122221212211221122111221221112221111111111111111111", "positions_angstrom": [[7.95, 2.805, 9.852], [5.072, 6.774, 6.681], [4.616, 6.918, 10.156], [2.941, 7.187, 12.349], [0.828, 2.594, 13.958], [7.881, 7.636, 6.344], [1.552, 8.604, 6.686], [6.233, 2.117, 15.726], [3.238, 5.952, 9.869], [4.148, 9.952, 6.519], [7.207, 9.843, 11.345], [4.415, 9.649, 12.832], [2.979, 3.093, 6.588], [1.928, 4.931, 13.459], [3.766, 5.393, 8.411], [9.77, 1.144, 8.776], [4.413, 2.364, 6.82], [7.741, 2.781, 15.761], [8.202, 1.289, 9.18], [3.166, 4.873, 11.066], [1.189, 4.68, 8.17], [5.832, 3.13, 6.512], [4.204, 1.662, 12.884], [2.469, 7.542, 7.551], [9.342, 5.638, 5.623], [-0.313, 7.592, 14.859], [4.54, 0.449, 11.847], [9.357, 4.074, 6.07], [6.7, 7.83, 8.536], [0.802, 9.751, 7.55], [10.219, 7.937, 13.303], [0.252, 5.694, 9.031], [4.373, 0.968, 5.972], [9.897, 6.681, 8.031], [2.63, 5.498, 6.088], [7.045, 5.638, 9.944], [3.447, 0.871, 8.973], [7.328, 6.232, 13.515], [0.624, 9.805, 10.089], [7.581, 3.904, 14.514], [6.632, 8.246, 11.082], [7.42, 2.819, 6.792], [1.883, 1.278, 8.79], [1.563, 6.458, 9.852], [0.444, 3.66, 5.982], [4.423, 2.023, 8.408], [1.805, 4.212, 6.713], [0.62, 0.262, 8.789], [7.862, 9.858, 12.803], [3.784, 10.035, 8.112], [9.432, 7.019, 6.491], [6.34, 7.835, 6.958], [5.558, 6.971, 17.474], [9.645, 4.974, 9.991], [6.255, 7.093, 9.918], [9.53, 8.844, 15.757], [8.34, 2.939, 5.384], [7.462, 1.465, 7.725], [1.882, 10.291, 12.803], [3.641, 0.51, 10.52], [3.065, 5.593, 12.554], [8.122, 4.386, 10.31], [2.584, 7.531, 16.169], [3.541, 6.37, 7.136], [8.438, 3.956, 7.468], [7.965, 10.418, 10.012], [2.795, 9.296, 5.814], [8.219, 4.895, 13.306], [5.598, 9.187, 6.394], [4.53, 5.38, 13.229], [0.24, 7.899, 5.947], [0.64, 4.176, 14.112], [7.247, 3.288, 21.228], [1.352, 0.442, 15.2], [1.93, 6.684, 19.183], [2.945, 8.441, 19.631], [7.246, 10.289, 21.228], [3.408, 1.534, 21.725], [3.36, 2.314, 15.243], [0.743, 6.783, 22.82], [7.29, 1.536, 23.185], [9.775, 6.785, 21.426], [9.774, 3.285, 21.428], [7.362, 3.351, 19.136], [2.038, 5.034, 23.196], [0.743, 3.283, 22.821], [1.244, 7.431, 15.352], [7.696, 9.957, 17.433], [8.351, 1.548, 19.564], [7.29, 5.035, 23.183], [5.998, 3.282, 22.815], [8.251, 6.928, 17.633], [8.66, 5.034, 21.713], [2.353, 10.226, 18.838], [4.509, 5.173, 17.701], [6.75, 10.448, 19.122], [-0.403, 1.533, 23.241], [0.638, 2.646, 17.928], [4.844, 10.347, 18.121], [4.851, 1.532, 23.246], [6.04, 4.952, 18.976], [4.653, 10.477, 15.567], [0.744, 10.282, 22.821], [-0.404, 5.034, 23.242], [1.997, 6.787, 21.239], [0.883, 4.959, 19.171], [2.115, 3.322, 19.122], [8.537, 4.98, 19.562], [1.428, 2.2, 16.038], [9.773, 10.283, 21.43], [8.814, 1.633, 15.473], [2.636, 0.997, 17.29], [4.521, 10.283, 21.433], [5.997, 6.782, 22.814], [2.038, 1.537, 23.197], [4.85, 8.532, 23.246], [3.114, 0.388, 14.227], [8.66, 1.534, 21.713], [0.392, 10.098, 18.478], [1.995, 3.288, 21.238], [7.248, 6.787, 21.228], [6.978, 6.914, 19.17], [2.971, 1.518, 19.691], [2.038, 8.536, 23.195], [3.41, 8.533, 21.723], [8.544, 8.535, 19.63], [4.984, 8.833, 16.739], [4.85, 5.033, 23.246], [7.29, 8.535, 23.182], [8.055, 3.677, 17.112], [9.495, 8.748, 17.898], [4.553, 1.579, 17.053], [-0.404, 8.532, 23.243], [4.521, 3.283, 21.433], [6.046, 0.481, 11.325], [5.997, 10.282, 22.815], [8.661, 8.533, 21.712], [9.385, 6.298, 15.434], [5.987, 1.969, 18.537], [6.018, 8.605, 19.37], [4.522, 6.782, 21.431], [3.408, 5.033, 21.724], [1.995, 10.289, 21.239], [3.909, 7.652, 15.228], [5.328, 4.752, 15.964], [6.395, 8.35, 15.229], [7.844, 4.211, 11.896], [9.831, 4.776, 13.359], [1.185, 8.587, 11.782], [0.471, 0.853, 13.51], [3.334, 5.13, 19.567], [7.877, 10.121, 15.022], [0.378, 7.303, 18.1], [2.88, 8.842, 17.1], [3.548, 3.375, 17.659], [5.21, 7.616, 13.301], [5.004, 3.427, 14.194], [9.974, 1.294, 18.593], [2.789, 6.286, 17.245], [7.111, 6.261, 15.807], [9.933, 5.189, 17.534], [0.699, 4.256, 15.754]]}, "run_times": ["melt and quench of 2 cells with the learned potential PET-MAD, 64 runs (162 atoms): 2,185 to 7,418 s each on 4 vCPUs (AMD EPYC, Intel Xeon).", "r²SCAN relaxation in VASP, 126 runs (162 atoms): 1,263 to 5,955 s each on 16 vCPUs (AMD EPYC, Intel Xeon).", "HSE06 single point in VASP, 4 runs (162 atoms): 1,555 to 2,656 s each on 16 vCPUs (AMD EPYC)."]}